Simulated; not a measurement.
{"formula": "SrYRh6B4", "space_group": "Pmmm", "property": "orbital make-up of the electronic states", "method": {"name": "r²SCAN, with Löwdin's projections of the states", "program": "our DFT code", "known_error": "In our tests on 61 crystals, our DFT code and VASP agreed within 0.05 eV on a centre and 1 point on a share nine times in ten, but another choice of orbitals often changes a share by 10 to 60% of itself, and typically moves a centre by 0.1 eV, or by 0.3 for an early metal's d and 0.7 for a metal's p."}, "notes": ["Our DFT code projects the states on free atoms' orbitals, made orthogonal by Löwdin's method, and our own script averages over energy, so counts and shares are approximate.", "A shell's centre is the mean energy of the middle 80% of its filled states, over all its element's atoms, and its marks are the means around their 10% and 90% points. Its count includes its share of the bonds, so a formally empty shell has one too.", "Energies are from the Fermi level, and states are counted down to −12 eV, or −17 for Y 4d and B 2p. A shell may have gaps between its marks, so its centre is a mean and needn't be a level. Weight in a distant band can pull a mark far out, and the centre too.", "Densities of states are of both spins, and are converged to about 5%, except beside narrow peaks and in dips. Those at the Fermi level are averaged over about 0.1 eV, so beside a steep edge they take in its tail.", "The rest of the states lies in shells that aren't named, such as most elements' outer s, or in no orbital, as between the atoms. Most metals' empty p shells aren't projected on, so their neighbours' counts and shares take in part of that weight.", "The empty d shell of Sr is projected on for the shares, and not for the counts.", "The d shells of Sr and Y are wide enough to take in part of the neighbours' states, so their weight in the filled states and at the Fermi level can be too high."], "caution": "The crystal's structure or ground state is in some doubt; see the notes after the results.", "values": {"filled_shells": {"Y 4d": {"electrons_per_atom": 2.0, "centre_eV": -2.9, "lower_mark_eV": -6.5, "upper_mark_eV": -0.3}, "Rh 4d": {"electrons_per_atom": 8.2, "centre_eV": -3.46, "lower_mark_eV": -6.3, "upper_mark_eV": -1.6}, "B 2p": {"electrons_per_atom": 2.4, "centre_eV": -4.54, "lower_mark_eV": -6.7, "upper_mark_eV": -1.5}}, "states_at_the_fermi_level_per_eV_per_atom": 0.33, "mean_states_per_eV_per_atom_in_ranges_from_the_fermi_level": {"−1.5 to 0 eV": 0.3, "−0.3 to 0 eV": 0.3, "0 to 0.3 eV": 0.42, "0 to 1.5 eV": 0.45}, "shares_at_the_fermi_level_percent": {"Rh 4d": 47, "Y 4d": 19, "B 2p": 17, "Sr 4d": 7, "the rest": 10}, "states_at_the_fermi_level_per_eV_per_atom_of_its_element": {"Sr 4d": 0.27, "Y 4d": 0.75, "Rh 4d": 0.31, "B 2p": 0.17}}, "structure": {"cell": {"a": 2.948, "b": 5.585, "c": 9.67}, "sites": [["Sr", "1a", 0, 0, 0], ["Y", "1g", 0, 0.5, 0.5], ["Rh", "1d", 0.5, 0, 0.5], ["Rh", "1f", 0.5, 0.5, 0], ["Rh", "4v", 0.5, 0.2551, 0.2574], ["B", "2q", 0, 0, 0.3325], ["B", "2r", 0, 0.5, 0.166]], "relaxed_in": "r²SCAN", "starting_structure": "a calculated one, made by putting other elements into a structure from the Materials Project or the Crystallography Open Database and relaxing it with the learned potential PET-OMat"}, "ground_state": {"method": "r²SCAN", "program": "our DFT code", "energy_above_hull_meV_per_atom": 22, "magnetic_order": "ferromagnetic", "kind_of_order_is_decided_in_this_method": false}, "notes_on_the_results": {"notes": ["Within 1.5 eV of the Fermi level the density of states, per eV and atom and averaged over about 0.1 eV, is highest (0.73) at the lower end of that range. Within 1.5 eV of the Fermi level it is lowest (0.17) at −0.45 eV.", "The remaining notes are on the crystal's structure and ground state.", "The magnetic order is undecided, since no order with opposed spins was tried. DFT often gives a metal weak moments that the real one lacks, so this one's may not be real."]}, "run_times": {"this_property": ["Our DFT code, r²SCAN single point with density of states, 4 runs (12 atoms, 1,848-point k-mesh for the density of states, spin-polarised): from 63 s (336 k-points) to 1.9 min (1,080 k-points) on 16 vCPUs (AMD EPYC), summing to 6.1 min.", "Of these, the runs added for the analysis of the shells (methods run: r²SCAN) used 53 vCPU-minutes.", "Of these, the runs added for the analysis of the Fermi level (methods run: r²SCAN) used 44 vCPU-minutes.", "A calculation may also rest on runs that weren't added for it."]}}